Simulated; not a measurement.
{"formula": "C16H12Cl4N2O2", "space_group": "C2/c", "property": "spin–orbit splittings at the band edges", "method": {"name": "r²SCAN with spin–orbit coupling", "program": "dft", "known_error": "In our tests on 11 semiconductors with no atom heavier than tellurium, r²SCAN's split-off energies were typically 5% under the measured ones (in Carrier and Wei, arXiv:cond-mat/0403409), while its gaps are usually too narrow, and its spin splittings have had only one test against measurement (Sakano et al., arXiv:1205.3005)."}, "notes": ["The bands, and so the gap, were made self-consistent with spin–orbit coupling, with no atom moved.", "The crystal has an inversion, which with time reversal keeps every level twofold, so no band's spins are split.", "Coordinates of k are in the reciprocal axes of the conventional cell."], "caution": "The crystal's structure or ground state is in some doubt; see the notes after the results.", "structure": {"cell": {"a": 19.154, "b": 10.092, "c": 8.829, "beta": 114.04}, "sites": [["C", "8f", 0.063, 0.2423, 0.1459], ["C", "8f", 0.0753, 0.3751, 0.1745], ["C", "8f", 0.0943, 0.15, 0.2757], ["C", "8f", 0.1219, 0.421, 0.3349], ["C", "8f", 0.1393, 0.1935, 0.4325], ["C", "8f", 0.1388, 0.4424, 0.8546], ["C", "8f", 0.1577, 0.3309, 0.4728], ["C", "8f", 0.2122, 0.7451, 0.5107], ["H", "8f", 0.0523, 0.4458, 0.0738], ["H", "8f", 0.0832, 0.0453, 0.251], ["H", "8f", 0.1122, 0.3756, 0.7504], ["H", "8f", 0.1683, 0.1953, 0.9163], ["H", "8f", 0.2113, 0.4597, 0.0871], ["H", "8f", 0.2209, 0.2195, 0.134], ["O", "8f", 0.2016, 0.3699, 0.6163], ["N", "8f", 0.1872, 0.3911, 0.9931], ["Cl", "8f", 0.0105, 0.1859, 0.9452], ["Cl", "8f", 0.1786, 0.0794, 0.5914]], "relaxed_in": "r²SCAN+rVV10", "starting_structure": "a measured one from the Crystallography Open Database"}, "values": {"r²SCAN_gap_without_the_coupling_eV": 1.82, "r²SCAN_gap_with_the_coupling_eV": 1.82, "valence_top_at": "zone-boundary point k = (1, 0, 0)", "conduction_bottom_at": "Γ", "valence_spin_splitting_meV": 0, "valence_spin_splitting_coefficient_α_eV_Å": 0, "conduction_spin_splitting_meV": 0, "conduction_spin_splitting_coefficient_α_eV_Å": 0}, "ground_state": {"method": "r²SCAN+rVV10", "program": "dft", "energy_above_hull_meV_per_atom": 300, "magnetic_order": "none"}, "notes_on_the_results": {"notes": ["Without the coupling, neither edge is a threefold level that lies clear of the other bands, so no split-off energy is given.", "The remaining notes are on the crystal's structure and ground state.", "Its volume ends 7% smaller than in the measured structure from which it began. The calculation leaves out thermal and zero-point expansion.", "In our tests on crystals of molecules, so narrow a gap in r²SCAN+rVV10 was typically 25 to 40% narrower than HSE06's, which may itself be too narrow."]}, "run_times": {"this_property": ["r²SCAN single point, 2 runs (72 atoms): 14 s (16 k-points) and 39 s (60 k-points) on 16 vCPUs (Intel Xeon).", "r²SCAN single point with band energies, 2 runs (72 atoms, 16 k-points): 34 s (bands at 50 k-points) and 44 s (bands at 10 k-points) on 16 vCPUs (Intel Xeon).", "r²SCAN+SOC single point with band energies (72 atoms, 16 k-points, with a search for the band edges over many further k-points): 37 s on 16 vCPUs (Intel Xeon).", "Together these used 45 vCPU-minutes."]}}